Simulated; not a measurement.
{"formula": "NaBa3Os2O9", "space_group": "P6_3/mmc", "property": "plasma frequency and Fermi velocity", "method": {"name": "r²SCAN", "program": "The DFT code and BoltzTraP2 26.3.1", "known_error": "In our tests on 28 metals, its plasma frequencies missed the measured ones by 13% in the median and were mostly too high, most of all in the magnets Fe and FeSn, at 1.7 and 2.6 times the measured."}, "notes": ["BoltzTraP2 interpolated the bands from 120 irreducible k-points. The sums over the Fermi surface are at 300 K, without spin–orbit coupling. The plasma frequency is Drude's, unscreened. All electrons are taken to have one mean free path λ, which isn't calculated. Correlations that make electrons heavier are left out.", "These are the figures of the magnetic order that is given, and can change much with that order.", "The remaining notes are on the crystal's structure and ground state.", "A real form can lie above another if it is made at high pressure or temperature. DFT can also misrank two forms, as r²SCAN puts rutile above anatase, and hcp Co above bcc.", "Without a U, r²SCAN can turn an insulating oxide or halide with moments into a metal.", "The magnetic orders were compared without spin–orbit coupling, which is strong on Os, and can change which is lowest.", "r²SCAN can give a metal moments that are too large, or that the real one lacks, and can choose the wrong order."], "caution": "The crystal's structure or ground state is in some doubt; see the notes after the results.", "structure": {"cell": {"a": 5.9, "c": 14.281}, "sites": [["Na", "2a", 0, 0, 0], ["Ba", "2b", 0, 0, 0.25], ["Ba", "4f", "1/3", "2/3", 0.0883], ["Os", "4f", "1/3", "2/3", 0.6624], ["O", "6h", 0.5082, 0.0164, 0.25], ["O", "12k", 0.18, 0.36, 0.5913]], "relaxed_in": "r²SCAN", "starting_structure": "a measured one from the Crystallography Open Database"}, "values": {"plasma_frequency_eV": 0.57, "rms_fermi_velocity_1e5_m_per_s": 0.8, "resistivity_times_mean_free_path_1e-16_ohm_m2": 133, "lowest_plasma_frequency_eV": 0.48, "highest_plasma_frequency_eV": 0.71, "resistivity_times_mean_free_path_along_best_axis_1e-16_ohm_m2": 92.0, "resistivity_times_mean_free_path_along_worst_axis_1e-16_ohm_m2": 172, "spin_polarisation_of_current_percent": 100}, "ground_state": {"method": "r²SCAN", "program": "dft", "energy_above_hull_meV_per_atom": 14, "magnetic_order": "ferromagnetic"}, "notes_on_the_results": {"notes": ["The plasma frequency is 0.48 eV in the ab plane and 0.71 along c, with a root mean square of 0.57.", "The resistivity times λ is 172 × 10⁻¹⁶ Ω m² in the ab plane and 92.0 along c, with a harmonic mean of 133.", "The mean plasma frequency is 0.57 eV for the majority spin and 0.00 eV for the minority spin, which add in squares. In these sums the two spins have 0.28 and 0.00 states per eV and atom. With one relaxation time, the current's spin polarisation is 100%, in favour of the majority spin.", "The remaining notes are on the crystal's structure and ground state.", "The crystal lies 14 meV per atom above another structure of this formula, one from Alexandria in space group P-3m1.", "The Os ions lie on a symmetry axis and, by a rough count from the net moment, may have their d level partly filled. Uniform strains that split it led to no clearly lower state, but no run started from a Jahn–Teller distortion that alternates from ion to ion. So r²SCAN could have missed a gap that needs such a distortion, or an order of the orbitals or charges.", "The ground state's Fermi level lies about 0.3 eV below a gap of about 0.6 eV, with 2 holes between them for every 30 atoms.", "Spin–orbit coupling takes the ground state's density of states at the Fermi level from 0.31 to 0.38 per eV per atom."]}, "run_times": {"this_property": ["r²SCAN single point with band energies, 5 runs (30 atoms, 576 k-points, spin-polarised): from 48 s (bands at 30 k-points) to 2.9 min (bands at 320 k-points) on 16 vCPUs (AMD EPYC), summing to 8.3 min.", "BoltzTraP2, band interpolation and Boltzmann transport, 3 runs (30 atoms, 10 bands): from 4 s (30 irreducible k-points) to 4 s (120 irreducible k-points) on 4 vCPUs (AMD EPYC), summing to 12 s.", "Together these used 2.2 vCPU-hours."]}}